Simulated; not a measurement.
{"material": "amorphous Sb₂₀As₁₃Se₅₆S₁₁", "nominal_atomic_percent": {"As": 13.0, "S": 11.0, "Sb": 20.0, "Se": 56.0}, "how_its_cells_were_made": "A learned potential (a NEP) cooled 6 melts of about 100 atoms (starting temperature 1200 K) at 0.7 K/ps, under 0.3 GPa, and another, PET-MAD, annealed them. VASP, in r²SCAN+rVV10 without spin, then relaxed each glass's atoms and volume at 0 K. The melts were cooled under a load, which was chosen to bring six trial glasses near their measured densities. So fast a quench leaves more disorder than a real glass has, and the composition may really crystallise or unmix.", "cell": "Number 2 of 6. One cell's values scatter about the glass's.", "atoms_in_the_cell": {"As": 13, "S": 11, "Sb": 21, "Se": 57}, "structure": {"method": "A learned potential's quench, last relaxed in r²SCAN+rVV10 by our DFT code.", "cubic_cell_side_angstrom": 14.33, "positions_angstrom": {"As": [[12.84, 3.0, 5.21], [10.41, 5.63, 8.29], [6.36, 2.3, 3.32], [8.7, 8.79, 9.07], [12.34, 14.17, 3.3], [13.02, 6.32, 10.86], [7.71, 10.21, 0.63], [12.61, 6.32, 2.04], [4.18, 13.51, 12.92], [10.95, 13.94, 11.74], [1.86, 9.87, 5.07], [0.16, 6.34, 5.01], [0.51, 2.54, 7.79]], "S": [[13.16, 3.3, 9.16], [7.43, 0.3, 0.07], [10.75, 9.1, 0.98], [5.64, 11.23, 0.35], [4.67, 7.94, 13.83], [0.06, 6.19, 7.25], [11.48, 8.31, 7.23], [6.9, 8.63, 10.39], [0.53, 3.59, 12.4], [3.91, 12.23, 7.43], [2.66, 7.06, 2.69]], "Sb": [[2.69, 8.31, 12.35], [12.61, 10.7, 1.1], [4.11, 9.22, 1.52], [4.55, 13.84, 9.39], [1.8, 5.91, 0.64], [5.77, 13.11, 2.04], [8.26, 12.79, 8.83], [11.04, 10.73, 7.29], [5.31, 10.02, 8.96], [4.26, 5.17, 3.25], [7.28, 5.51, 11.48], [9.28, 1.41, 1.4], [5.52, 13.15, 5.84], [6.06, 2.42, 14.01], [11.11, 1.94, 8.37], [10.41, 5.3, 13.37], [4.22, 2.63, 6.36], [6.86, 9.69, 4.36], [10.48, 9.59, 12.86], [13.91, 1.54, 11.2], [13.87, 8.61, 7.74]], "Se": [[4.2, 4.19, 10.04], [9.0, 0.39, 10.49], [11.45, 11.16, 4.63], [6.52, 0.56, 8.08], [0.7, 11.99, 5.06], [3.63, 14.22, 0.8], [10.13, 13.69, 6.98], [8.82, 11.6, 13.38], [13.47, 11.22, 7.95], [0.38, 8.94, 1.21], [0.89, 5.25, 11.07], [12.67, 11.04, 12.89], [6.23, 12.08, 10.5], [13.48, 0.96, 6.47], [3.8, 0.57, 4.85], [6.22, 8.0, 2.47], [10.67, 3.33, 6.17], [14.25, 4.59, 1.78], [9.96, 7.09, 10.25], [4.53, 11.44, 3.9], [4.68, 5.33, 12.08], [7.98, 3.14, 12.42], [10.97, 13.58, 1.38], [5.1, 7.54, 5.48], [1.42, 12.47, 2.82], [1.67, 10.16, 13.96], [12.51, 6.97, 13.14], [12.15, 6.02, 4.42], [7.38, 3.84, 1.8], [3.35, 3.89, 1.12], [0.32, 0.2, 2.58], [8.65, 6.34, 4.92], [12.68, 13.83, 10.03], [1.59, 1.17, 9.39], [10.54, 5.17, 1.64], [7.37, 10.88, 7.02], [9.87, 10.84, 10.02], [0.51, 0.11, 13.19], [12.15, 2.22, 3.01], [14.05, 8.75, 4.79], [2.08, 9.46, 7.4], [9.73, 12.72, 4.87], [2.6, 4.1, 4.98], [8.29, 0.92, 3.76], [5.54, 5.24, 8.44], [6.49, 3.49, 5.4], [4.67, 1.24, 11.82], [11.6, 1.83, 12.49], [9.29, 8.53, 4.54], [3.32, 10.28, 10.83], [1.93, 13.0, 12.04], [9.61, 3.75, 9.54], [4.28, 7.21, 7.63], [8.2, 11.39, 2.69], [13.97, 8.45, 10.36], [8.27, 6.21, 7.23], [8.25, 6.79, 13.56]]}}, "density": {"method": "The volume that VASP's r²SCAN+rVV10 gave after the learned potential's quench.", "known_error": "It was about 4% under the measured density in 32 chalcogenide glasses and films.", "g_per_cm3": 4.73}, "thermal_conductivity": {"method": "Calculated by the harmonic theory of Allen and Feldman, in r²SCAN+rVV10 without spin, by our plane-wave PAW DFT code. That relaxed the cell's atoms again at its volume, to 0.003 eV/Å, and found its force constants by perturbation theory, at 300 eV and Γ. They were interpolated to 4×4×4 wavevectors. The long-ranged forces of the Born charges are left out in this cell, where the filled and empty levels at that k-point, which may be a defect's, lie within 0.5 eV, and the levels there are smeared by 0.05 eV. A mode's diffusivity sums its couplings to the others by the heat flux, and we gave that sum's delta function a Gaussian's standard deviation of 0.36 meV, which is four spacings of the lower half of the modes. The modes have Bose–Einstein statistics, and the structure is frozen at every temperature. Anharmonicity, the long free paths of sound waves, any electrons' heat and a film's interfaces are left out.", "known_error": "It usually reads low, and it failed its check on changes. For about 35 chalcogenide glasses and films at room temperature, it gave a median of about 0.75 of the measured value, and 0.6 to 1.15 for eight in ten. Most bulk selenides read about 0.7, as did Ge₂Sb₂Te₅, the best-measured film, while one laboratory's films and two Te-rich glasses mostly read high. It followed the changes among bulk Ge–Ga–Se glasses, but among like tellurides it did worse than assuming none. Other temperatures are unchecked, and many such glasses soften or crystallise below 600 K.", "at_300_k_w_per_m_k": 0.155, "along_x_y_and_z_at_300_k_w_per_m_k": [0.151, 0.15, 0.162], "by_temperature_w_per_m_k": {"100 K": 0.141, "150 K": 0.149, "200 K": 0.152, "250 K": 0.154, "300 K": 0.155, "400 K": 0.155, "500 K": 0.156, "600 K": 0.156}}, "run_times": ["r²SCAN+rVV10 relaxation, perturbation theory and Allen–Feldman sums in our DFT code (102 atoms): 903 s on 16 vCPUs (AMD EPYC)."]}